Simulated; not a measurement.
{"film": "amorphous InGaZnO₄ of low density (4.75 g/cm³)", "defect": "two H in an oxygen vacancy", "series": "Pairs of H in oxygen vacancies in amorphous InGaZnO₄ of low density (4.75 g/cm³), from site to site", "method": "Plane-wave PAW DFT in our DFT code, at the one k-point (¼, ¼, ¼) and at the film's own fixed lattice. r²SCAN found the structures, with the middle of a smooth cutoff at 330 eV in the searches and then at 540 eV. HSE06, DD-PBE0 and HISS are single points at those structures, at 510 eV. DD-PBE0 has 1/ε∞ = 0.337 of exact exchange, by the film's calculated ε∞, and HISS is a double range-separated hybrid. An even number of electrons was relaxed without spin, and then tested for a lower magnetic state in r²SCAN, but in the hybrids only at saddles with a narrow gap. \"HSE06, relaxed\" is no single point, but has each structure converged again in HSE06. At each charge DFT relaxed starting structures about the site, and for a full shell that stayed there a learned potential proposed more. The lowest form at the site was taken, which needn't be the lowest in the cell. Where hops were searched, it then settled, step by step, into any lower minimum that it reaches with its electrons kept, either over less than 0.2 eV or, if that minimum is no hop away, by a way no higher than its lowest hop. Values are for the settled form unless they say otherwise. At charge 0 only forms with both H on metals were searched, and others may lie lower. At +2, which was searched less widely, the pair is H₂, or one H on metal with a hydroxyl near it. A formation energy has the Fermi level at the conduction edge, counts O from ½O₂ and H from ½H₂ at rest, and has Kumagai and Oba's correction for a charge's images. A level (q/q′) is the Fermi level at which those charges tie. Levels are counted from the same method's conduction edge in the perfect cell, with its atoms at rest, so a negative one is in the gap and a positive one in the band. That edge is at Γ, from a 2×2×2 mesh. Electrons that spread over more than a quarter of the atoms are the band's, and give no value. Atoms' shares and charges, lengths and harmonic wavenumbers are r²SCAN's. A free energy adds the ideal gas and three modes for each atom that comes or goes, and no other change in the film's vibrations or edges. To see whether the glass itself had relaxed, each full shell's form was undone, with any missing O put back in the best of up to 25 holes. A form one hop away wasn't, and may include such a gain. It's the end of one of the lowest few hops, and others may end lower. In, Ga and Zn count as bonded to O within 2.65, 2.35 and 2.5 Å, and to H within 2.45, 2.2 and 2.25. A bond to O is broken or made if it passes that by 0.15 Å on both sides. Coordinates are in Å from the O, the vacant site, the H or the middle of two H.", "film's_making": "The film is modelled by 8 cubic, periodic and stoichiometric cells of 168 atoms, with no surface and no hydrogen of their own. A learned potential cooled each from a melt, at 10 K/ps from 1,900 to 700 K, in a swollen box that it then released, which left it less dense, with wider voids. r²SCAN relaxed the cells to zero pressure, though a cube keeps a shear stress of about 1 GPa, and aged them: it put a vacancy (neutral, and +2) or a proton at each O, or a hydride beside each metal atom, relaxed, undid that and relaxed again, and kept any form that was over 0.04 eV lower with no O–O or metal–metal bond. A wider search can still find lower ones. A sputtered or ALD film isn't made so, and its structure may differ.", "known_errors": "At 34 sites r²SCAN's search was repeated with twice the effort and another seed. Of their 60 forms, 49 kept their energy within 0.05 eV. Seven came out lower, by up to 0.4 eV (about 30% of r²SCAN's gap), and four higher, by up to 0.75. Forms in five compositions were relaxed again in cells eight times as large, in r²SCAN at the lower cutoff and with no new search. Some bare vacancies then gave their electrons to the band, and fell by 0.4 to 1.5 eV (30% of r²SCAN's gap or more), so the small cell can hold forms that a film wouldn't. They were all three neutral ones whose filled level lay within 0.3 eV of the conduction edge, three of 13 from there to 0.7, and seven of nine at +1 within 0.6, but none of 13 deeper forms. With electrons kept at the defect, 39 levels moved by 0.05 eV (root mean square; 4% of that gap), and 81 formation energies by 0.06, but 20 others, in which more than five atoms move over 0.5 Å, by 0.18 (15%). At the same structures, 16 r²SCAN levels differed in VASP by 0.04 eV, and 40 formation energies by 0.07 (root mean squares; 3 and 5% of the gap). From each method's conduction edge, 29 levels lay on average 0.57 eV higher in r²SCAN than in the RPA with G₀W₀'s edge, and 0.40 higher in HSE06 (19 and 14% of G₀W₀'s gap). DD-PBE0's and HISS's differed from the RPA's by 2 and 5% of it (root mean squares), though their gaps are 17% wider.", "lab_check": "We found no measured thermodynamic level or formation energy of this defect in an amorphous film, so those and their trends with composition are unchecked. HSE06's gap of amorphous InGaZnO₄ is 21% under measured ones, and DD-PBE0's and HISS's are 8 to 9% over.", "cell": {"atoms": "In24 Ga24 Zn24 O96", "side_Å": 13.84, "film's_density_g/cm³": 4.75}, "site": "cell 6, site 102 (In2GaZn), an O that was chosen at random, apart from its cell's others", "that_O_in_the_perfect_film": {"its_metals_(and_how_many_O_each_has)": "Ga at 1.88 Å (4 O), Zn at 2.01 Å (5 O), In at 2.26 Å (6 O), In at 2.45 Å (5 O)", "Bader_charge_e": -1.31, "electron's_potential_energy_over_the_mean_at_O_eV": -0.12}, "cell's_gap_eV": {"r²SCAN": 1.45, "HSE06": 2.57, "DD-PBE0": 4.1, "HISS": 3.4, "HSE06, relaxed": 2.64}, "calculated_static_permittivity_in_the_correction": 8.0, "charges": [{"charge": "+2", "starting_structures": "31, of which 3 went to another place or bonding", "hydrogen_is": "one H on metal and a hydroxyl", "hydrogen": [{"nearest_O_Å": 2.482, "its_metals": "Ga at 1.62 Å (3 O), Zn at 1.92 Å (4 O)", "other_H_Å": 3.906, "Bader_charge_e": -0.44}, {"nearest_O_Å": 0.968, "next_O_Å": 2.42, "between_those_O_Å": 2.85, "nearest_O's_metals": "Zn at 2.07 Å (5 O), In at 2.09 Å (4 O)", "other_H_Å": 3.906, "Bader_charge_e": 0.59}], "from_the_chosen_site_Å": 1.7, "film's_change": {"furthest_move": "O by 0.94 Å", "move_over_0.5_Å": "1 O", "bonds_broken": "1 In–O", "bonds_made": "1 Ga–O and 1 Zn–O"}, "atoms_within_3.5_Å_xyz": "O 0.66 -0.96 0.64; H -0.57 1.85 -0.27; H 0.57 -1.85 0.27; In -1.05 -0.45 1.73; Zn 2.12 -0.30 -0.68; Ga 0.78 2.30 -1.05; O -2.51 -1.01 0.38; O -0.22 1.44 2.32; O 1.30 0.99 -2.25; O 2.17 1.82 0.12; O 1.65 -1.79 -1.90; O -1.37 -0.34 -2.86; In -2.86 0.00 -1.42; Zn -1.62 2.60 1.15; In 1.82 1.80 2.17; In 0.54 -0.78 -3.32", "H's_wavenumbers_cm⁻¹": [3739, 1625, 998, 745, 677, 475], "formation_energy_eV": {"r²SCAN": 3.0, "HSE06": 3.09, "DD-PBE0": 4.3, "HISS": 3.82, "HSE06, relaxed": 3.15}, "of_which_the_images'_correction_in_r²SCAN_eV": 0.64, "to_add_for_a_free_energy_eV": {"for its O, against 0.2 bar of O₂": {"100 °C": -0.38}, "for its H, against 0.05 bar of H₂": {"100 °C": 0.74}, "note": "Those two gases can't be in equilibrium together. In H₂, water sets a far lower potential for O, which wasn't calculated."}}, {"charge": "+1", "starting_structures": "2, of which 1 gave electrons to the conduction band", "hydrogen_is": "H₂", "hydrogen": [{"nearest_O_Å": 2.673, "its_metals": "In at 2.18 Å (5 O)", "other_H_Å": 0.884, "Bader_charge_e": -0.19}, {"nearest_O_Å": 2.498, "its_metals": "Ga at 1.82 Å (3 O)", "other_H_Å": 0.884, "Bader_charge_e": -0.1}], "trapped_electrons": {"of_the_highest_filled_level": "Ga with 3 O has 14% (and gains 0.32 e)"}, "from_the_chosen_site_Å": 0.2, "film's_change": {"furthest_move": "Ga by 0.47 Å", "bonds_made": "1 Ga–O"}, "trapped_electrons'_Kohn–Sham_level_eV": {"r²SCAN": -0.78, "HSE06": -1.38, "DD-PBE0": -2.72, "HISS": -1.97, "HSE06, relaxed": -1.32}, "formation_energy_eV": {"r²SCAN": 4.81, "HSE06": 4.95, "DD-PBE0": 5.65, "HISS": 5.52, "HSE06, relaxed": 4.98}, "of_which_the_images'_correction_in_r²SCAN_eV": 0.17}, {"charge": "0", "starting_structures": "36", "hydrogen_is": "two H on metals", "hydrogen": [{"nearest_O_Å": 2.526, "its_metals": "Zn at 1.84 Å (4 O), In at 2.00 Å (5 O), In at 2.07 Å (4 O)", "other_H_Å": 2.188, "Bader_charge_e": -0.49}, {"nearest_O_Å": 2.469, "its_metals": "Ga at 1.54 Å (3 O), Zn at 2.00 Å (4 O)", "other_H_Å": 2.188, "Bader_charge_e": -0.41}], "from_the_chosen_site_Å": 0.5, "film's_change": {"furthest_move": "O by 0.73 Å", "move_over_0.5_Å": "1 O and 1 Ga", "bonds_made": "1 Ga–O"}, "atoms_within_3.5_Å_xyz": "H -0.72 -0.81 0.17; H 0.72 0.81 -0.17; Zn -0.76 0.73 1.18; Ga 2.00 0.67 -1.01; O -1.55 1.77 -0.40; O 0.62 -0.13 2.50; In -0.06 -2.13 1.62; In -1.76 -1.83 -1.19; O 1.94 -2.07 1.03; Ga -1.67 1.51 -2.18; O 2.35 -0.78 -2.12; O -2.25 0.27 2.44; In 2.65 -0.28 2.07; O -2.32 -0.22 -2.47; O -0.72 2.63 2.05; O 3.42 0.40 0.17", "H's_wavenumbers_cm⁻¹": [2016, 1254, 992, 712, 609, 497], "formation_energy_eV": {"r²SCAN": 3.53, "HSE06": 3.38, "DD-PBE0": 3.38, "HISS": 3.53, "HSE06, relaxed": 3.38}, "to_add_for_a_free_energy_eV": {"for its O, against 0.2 bar of O₂": {"100 °C": -0.38}, "for its H, against 0.05 bar of H₂": {"100 °C": 0.6}, "note": "Those two gases can't be in equilibrium together. In H₂, water sets a far lower potential for O, which wasn't calculated."}}], "level_(+2/0)_from_the_conduction_edge_eV": {"r²SCAN": 0.27, "HSE06": 0.14, "DD-PBE0": -0.46, "HISS": -0.15, "HSE06, relaxed": 0.12}, "stable_charge_at_the_conduction_edge,_before_any_hop": {"r²SCAN": "+2", "HSE06": "+2", "DD-PBE0": "0", "HISS": "0", "HSE06, relaxed": "+2"}, "those_methods_agree_on_it": false, "formation_energy_of_this_site's_vacancy_with_no_H,_before_any_settling_elsewhere,_by_charge_eV": {"+2": {"r²SCAN": 3.85, "HSE06": 4.06, "DD-PBE0": 5.5, "HISS": 5.17, "HSE06, relaxed": 4.1}, "0": {"r²SCAN": 4.09, "HSE06": 3.93, "DD-PBE0": 4.1, "HISS": 4.39, "HSE06, relaxed": 3.93}}, "energy_of_filling_it_from_H₂,_for_each_H,_with_electrons_at_the_conduction_edge_eV": {"from charge 0 to 0": {"r²SCAN": -0.28, "HSE06": -0.28, "DD-PBE0": -0.36, "HISS": -0.43, "HSE06, relaxed": -0.28}, "from charge +2 to 0": {"r²SCAN": -0.16, "HSE06": -0.34, "DD-PBE0": -1.06, "HISS": -0.82, "HSE06, relaxed": -0.36}}, "repeats": [{"method": "r²SCAN in VASP 6.6.1, with its usual PAW potentials (In_d, Ga_d, Zn, O and H), at 600 eV and at the same k-point and structures. Where a filled level lies within 0.5 eV of the conduction edge, the lower of a singlet and a triplet is taken. A charged cell's PBEsol start warns of BRMIX, as it begins from neutral atoms. The gases, the alignment, the gap and the edge are VASP's own, the last two from a run at Γ alone.", "cell's_gap_eV": 1.41, "formation_energy_by_charge_eV": {"+2": 3.12, "0": 3.59}, "level_(+2/0)_from_the_conduction_edge_eV": 0.23}], "note_on_the_runs": "A run of rough relaxations has up to four, with the time of all and the steps of the longest.", "run_times": ["rough r²SCAN relaxations of a search, in our DFT code, 22 runs (168 to 169 atoms): 63 to 542 s each on 8 vCPUs (AMD EPYC).", "relaxations with a learned potential, and not DFT, 2 runs (169 atoms): 6 to 7 s each on one shared H100.", "r²SCAN relaxation and single point, in our DFT code, 4 runs (168 to 169 atoms): 217 to 439 s each on 8 vCPUs (AMD EPYC, Intel Xeon).", "single points in HSE06, DD-PBE0, HISS, with the search for lower states, in our DFT code, 4 runs (168 to 169 atoms): 42 to 157 s each on one H200.", "HSE06 relaxation and single point, in our DFT code, 3 runs (169 atoms): 23 to 71 s each on one H200.", "r²SCAN force constants by finite differences, in our DFT code, 3 runs (168 to 169 atoms): 318 to 1,044 s each on 8 vCPUs (AMD EPYC).", "the molecule O₂ in each method, in our DFT code (2 atoms): 75 s on one H200.", "the molecule H₂ in each method, in our DFT code (2 atoms): 55 s on one H200.", "HSE06 relaxation and single point, in our DFT code (168 atoms): 25 s on one H100.", "single points in r²SCAN, HSE06, DD-PBE0, HISS, with the search for lower states, in our DFT code (168 atoms): 139 s on one H200.", "single points in HSE06, with the search for lower states, in our DFT code (168 atoms): 41 s on one H200."]}